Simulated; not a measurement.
{"formula": "Ca3Ga2P4", "space_group": "C2/c", "property": "point defect", "of": {"defect": "Li on Ca's site", "site": ["Ca", "8f", 0.1215, 0.3728, 0.9759]}, "method": {"name": "HSE06 supercell at one k-point, with the atoms held where r²SCAN left them after a search in PBEsol, and corrected for its size", "program": "VASP 6.6.1, with our DFT code for the band gap and the permittivities, and pydefect 0.10.1 for the correction", "known_error": "Only two deep acceptors' levels were checked, which were 0.06 and 0.13 eV deeper than measured."}, "notes": ["Only the nearest neighbours are listed, so longer bonds may be left out.", "A shallow level's depth isn't the hybrid's own, since the model takes its mass and permittivity from the study in r²SCAN.", "The remaining notes are on the crystal's structure and ground state.", "The gap in r²SCAN is typically 20 to 30% too narrow, by our tests."], "caution": "Some of these results are doubtful; see the notes after them.", "structure": {"cell": {"a": 12.619, "b": 9.851, "c": 6.454, "beta": 91.02}, "sites": [["Ca", "4e", 0, 0.1004, 0.25], ["Ca", "8f", 0.1215, 0.3728, 0.9759], ["Ga", "8f", 0.2026, 0.1213, 0.5918], ["P", "8f", 0.1141, 0.3279, 0.4785], ["P", "8f", 0.1539, 0.088, 0.9382]], "relaxed_in": "r²SCAN", "starting_structure": "a calculated one from the Materials Project"}, "values": {"host_band_gap_eV": 1.69, "stable_charges": [0, -1], "transition_levels": [{"charges": "0/-1", "above_valence_band_eV": 0.01, "below_conduction_band_eV": 1.67, "kind": "shallow acceptor"}]}, "ground_state": {"method": "r²SCAN", "program": "our DFT code", "energy_above_hull_meV_per_atom": 0, "magnetic_order": "none"}, "notes_on_the_results": {"notes": ["Charges from +1 to −1 were calculated, in a supercell of 54 atoms whose images lie 9.9 Å apart. There, at one mean-value k-point, away from Γ, VASP relaxed eight defect structures with PBEsol, and then, with r²SCAN, the best at each charge that the defect held. A relaxation stops, often at its first step in the second functional, once it is predicted to gain under 4 meV more in the first or 8 meV in the second, and that gain is counted. One that runs out of steps may have up to 50 meV left. The size correction (after Kumagai and Oba) uses a static permittivity of 15 to 24 by axis. Of two sites it is on the one that is lowest at a charge of −1, by 0.03 eV in PBEsol. Its other charges were started only there, and on another site its levels may differ.", "VASP then ran HSE06 on two of the defect's structures and on the perfect cell, with the atoms held. Those are the states that were stable in r²SCAN or might become so, and the hybrid hasn't tested any other charge. The valence-band top is the perfect cell's highest level, moved by r²SCAN's step from its k-point to the true top, and the gap of 1.7 eV is HSE06's by our DFT code.", "As the Fermi level rises through the gap, the defect's charge goes from 0 to −1. (0/−1) is shallow: no deeper state of its hole was found, and a hydrogen-like model with a calculated band mass of 0.35 free-electron masses binds it by roughly 0.014 eV. No positive state was found to be stable in the gap.", "Counting from the valence-band top, the study from r²SCAN's energies, in the same gap, has (0/−1) shallow, about 0.014 eV from the valence-band top by a hydrogen-like model.", "At a charge of −1, it has 5 P at 2.65 to 3.31 Å and 1 Ga at 3.27 Å, where Ca had 6 P at 2.85 to 3.28 Å and 1 Ga at 3.34 Å (of which 1 P is now 3.51 Å away).", "In HSE06 some of the charge is in a band at a charge of 0, so that state is left out.", "These further numbers aren't settled. A state at a charge of 0 isn't counted, since some of the charge is in a band. If it is counted, then by HSE06's own states, at 0 and −1, (0/−1) lies 0.24 eV inside the valence band. The energy of so spread a hole depends on the cell. At its one k-point, the perfect crystal's highest filled level lies 0.47 eV below the valence-band top, and the hole gains up to 0.11 eV by exchange with itself."]}, "run_times": {"this_property": ["Our DFT code, r²SCAN single point (18 atoms, 24 k-points): 9 s on 4 vCPUs (AMD EPYC).", "Our DFT code, HSE06 single point with band energies (18 atoms, 50 k-points, bands at 3 k-points): 3.1 min on 32 vCPUs (AMD EPYC).", "Our DFT code, r²SCAN single point with band energies (18 atoms, 50 k-points, bands at 4 k-points): 15 s on 4 vCPUs (AMD EPYC).", "Our DFT code, r²SCAN DFPT Γ-point phonons, permittivity and Born charges with their ground state (18 atoms, 72 k-points, further k-points of its own for the field's response): 3.2 min on 16 vCPUs (AMD EPYC).", "pydefect, finite-size charge corrections, 8 runs: 2 to 3 s each on 4 vCPUs, summing to 17 s.", "Its runs, timed or not, include those on the perfect crystal, and the semilocal search for the defect's structures."]}}